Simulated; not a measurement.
{"film": "amorphous In–Ga oxide (In:Ga = 1:5)", "defect": "one H in an oxygen vacancy", "method": "Plane-wave PAW DFT in VASP 6.6.1, with the potentials In_d, Ga_d_GW, Zn, O and H, at 450 eV, in a periodic amorphous cell of about 72 metal atoms, made self-consistent at the one k-point (¼, ¼, ¼). Each run begins with a rough one in PBEsol, which in a charged cell gives a BRMIX warning, as it starts from neutral atoms. Every run is a single point at a structure that r²SCAN relaxed in our DFT code, in a cell that a learned potential had quenched. A defect's structure is a minimum from a search about one site. It needn't be the lowest there, nor its charge the stable one. The cell has one defect for about 100 O, and a uniform background cancels any charge. Its O are matched to the perfect film's by the least movement, which also names any vacant site, and a distance from the defect is from the nearest of that site and its H. r²SCAN and LAK are meta-GGAs, and HSE06 is a screened hybrid. A hyperfine coupling, as ESR or ENDOR sees it, is between the cell's one unpaired electron and a nucleus, with the atoms at rest, scalar relativity and no spin–orbit coupling. It has an isotropic (Fermi contact) part and a dipolar one, and its principal values include both. The core's polarisation is included for O, and left out for the metals. The nuclear g-factors are 5.586 for ¹H, −0.758 for ¹⁷O, 1.231 for ¹¹⁵In, 1.344 for ⁶⁹Ga and 0.350 for ⁶⁷Zn, from PySCF's table. An atom's spin is that within its own sphere, so the atoms' spins add up to less than one, and H's small sphere holds only about 37% of a neutral H atom's. The spread is the share of the atoms over which the spin lies, by the participation ratio of their spins' sizes. The pattern's standard deviation is that in field of all the ESR lines together, resolved splittings included, from the couplings of all the cell's In, Ga and H, taken as those isotopes, over all directions, at a g of 2 and in a much greater field. It isn't one line's width, and where one nucleus gives most of it, ESR may see separate lines. In, Ga and Zn count as bonded to O within 2.65, 2.35 and 2.5 Å, and to H within 2.45, 2.2 and 2.25, and H to O within 1.3.", "film's_making": "The film is modelled by 8 cubic, periodic and stoichiometric cells of 180 atoms, with no surface and no hydrogen of their own. A learned potential cooled each from a melt, at 10 K/ps from 1,900 to 700 K, at no pressure. r²SCAN relaxed the cells to zero pressure, though a cube keeps a shear stress of about 1 GPa, and aged them: it put a vacancy (neutral, and +2) or a proton at each O, or a hydride beside each metal atom, relaxed, undid that and relaxed again, and kept any form that was over 0.04 eV lower with no O–O or metal–metal bond. A wider search can still find lower ones. A sputtered or ALD film isn't made so, and its structure may differ.", "known_errors": "Such a form is almost never the stable one, and many sites have none. Of about 2,100, 99% lay over the mean of the two neighbouring charges in HSE06, and a neutral H atom by 1.7 to 3.2 eV. In eight small radicals in r²SCAN, each element's largest principal values were on average within 3% of those of PySCF with all electrons. In another, whose spin lies in a p orbital of O, r²SCAN's isotropic part there was 50% too large, and HSE06's 4%. At a Zn with spin in its d shell, the core's term that is left out can exceed the isotropic coupling. In six defects' cells in r²SCAN, four k-points moved the largest isotropic coupling by at most 3%, though in three the gap closed, so a larger cell, which wasn't tried, might not hold the electron so. LAK's and HSE06's values are at r²SCAN's structure, and would differ at their own. No second code has repeated a film.", "lab_check": "Against the largest principal values at ten nuclei, of interstitial Zn in ZnSe, H in CaF₂, muonium in MgO and the radicals ZnH, GaO and InO, HSE06's median miss was 5%, with eight within 30%, which passes our bars of 15% and three quarters. r²SCAN's was 5%, and LAK's 6%. But the only Ga and In among them, in GaO and InO, were 46 and 68% too small in HSE06, 30 and 44% in r²SCAN, and 10 and 12% in LAK. We found no measured coupling of a vacancy, or in a film.", "series": "Hyperfine couplings: single H atoms in oxygen vacancies in amorphous In–Ga oxide (In:Ga = 1:5)", "cell": {"name": "cell 1, site 114", "atoms_with_no_defect": "In12 Ga60 O108", "side_Å": 12.97, "film's_density_g/cm³": 5.5}, "charge": "0", "hydrogen_is": "H on metal", "metals_about_the_vacant_site_in_the_perfect_film": "Ga3", "atoms_within_4_Å_of_the_defect_or_described_below,_by_their_numbers_in_this_cell,_xyz_in_Å": "the vacant site: 0.17 -0.07 -0.22; H 179: 0.00 0.00 0.00; Ga 38: 0.36 -0.01 1.61; Ga 52: -1.16 0.69 -1.54; O 104: -1.92 -1.01 -1.29; O 120: 1.96 1.10 1.33; O 114: -1.43 0.31 2.17; O 108: -0.25 2.28 -1.44; Ga 12: -0.61 -2.23 -1.65; O 87: 0.10 -0.10 -2.94; O 146: 1.22 -2.27 -1.56; O 172: 0.56 -1.96 1.93; O 92: -2.45 1.58 -0.28; Ga 36: 1.76 -0.96 -2.74; Ga 19: 1.93 2.74 0.50; O 142: -1.09 -3.39 -0.26; O 130: 3.25 -0.18 -2.00; O 99: 0.31 3.42 1.02; O 148: 2.33 2.64 -1.31; In 3: -3.44 0.42 1.10; O 147: 1.26 -0.08 3.46; Ga 39: 0.03 -3.54 1.23; In 11: -1.41 3.58 -0.25; O 88: -2.53 1.31 -2.82; In 7: 0.75 -2.19 -5.97; In 10: 4.78 -1.70 -2.03", "electrons": "one more than O²⁻, OH⁻, H⁻ and H₂ need", "spin's_spread": {"r²SCAN": 0.027, "LAK": 0.026, "HSE06": 0.024}, "atom_with_the_most_spin_in_its_sphere": {"r²SCAN": "Ga 36", "LAK": "Ga 36", "HSE06": "Ga 36"}, "nuclei,_which_are_any_H_and_the_atoms_with_the_most_spin_or_contact_density": [{"nucleus": "¹H of atom 179", "neighbours_(and_how_many_O_each_metal_has)": "Ga at 1.65 Å (4 O), Ga at 2.05 Å (5 O); nearest O at 2.52 and 2.62 Å", "spin_in_s,_p_and_d": {"r²SCAN": "0.002 0.000 0.000", "LAK": "0.002 0.000 0.000", "HSE06": "0.001 0.000 0.000"}, "isotropic_coupling_MHz": {"r²SCAN": 7.5, "LAK": 6.6, "HSE06": 5.3}, "principal_values_MHz": {"r²SCAN": [6.5, 6.9, 9.2], "LAK": [5.5, 5.9, 8.3], "HSE06": [4.2, 4.6, 7.0]}}, {"nucleus": "⁶⁹Ga of atom 36", "neighbours": "O at 1.83, 1.84 and 1.89 Å; nearest metal Ga at 2.82 Å", "from_the_defect_Å": 3.1, "in_the_perfect_film": "O at 1.79, 1.84, 1.85 and 1.90 Å; nearest metal Ga at 2.73 Å", "moved_from_there_Å": 1.35, "spin_in_s,_p_and_d": {"r²SCAN": "0.141 0.113 0.006", "LAK": "0.149 0.115 0.004", "HSE06": "0.146 0.115 0.009"}, "isotropic_coupling_MHz": {"r²SCAN": 2794, "LAK": 2960, "HSE06": 2864}, "principal_values_MHz": {"r²SCAN": [2720, 2724, 2939], "LAK": [2881, 2883, 3117], "HSE06": [2787, 2791, 3014]}}, {"nucleus": "¹⁷O of atom 130", "neighbours_(and_how_many_O_each_metal_has)": "Ga at 1.83 Å (3 O), Ga at 1.84 Å (4 O), In at 2.16 Å (5 O)", "from_the_defect_Å": 3.55, "in_the_perfect_film": "Ga at 1.79 Å (4 O), Ga at 1.85 Å (4 O), In at 2.15 Å (5 O)", "moved_from_there_Å": 0.15, "spin_in_s,_p_and_d": {"r²SCAN": "0.009 0.059 0.000", "LAK": "0.009 0.064 0.000", "HSE06": "0.010 0.058 0.000"}, "isotropic_coupling_MHz": {"r²SCAN": -87, "LAK": -87, "HSE06": -88}, "principal_values_MHz": {"r²SCAN": [-74, -75, -111], "LAK": [-75, -75, -112], "HSE06": [-75, -76, -112]}}, {"nucleus": "¹⁷O of atom 87", "neighbours_(and_how_many_O_each_metal_has)": "Ga at 1.89 Å (3 O), Ga at 1.91 Å (4 O), Ga at 2.04 Å (5 O)", "from_the_defect_Å": 2.72, "in_the_perfect_film": "Ga at 1.86 Å (4 O), Ga at 1.90 Å (4 O), Ga at 2.10 Å (6 O)", "moved_from_there_Å": 0.1, "spin_in_s,_p_and_d": {"r²SCAN": "0.010 0.058 0.000", "LAK": "0.010 0.061 0.000", "HSE06": "0.011 0.057 0.000"}, "isotropic_coupling_MHz": {"r²SCAN": -92, "LAK": -94, "HSE06": -96}, "principal_values_MHz": {"r²SCAN": [-80, -81, -117], "LAK": [-82, -82, -117], "HSE06": [-83, -84, -121]}}, {"nucleus": "⁶⁹Ga of atom 52", "neighbours": "O at 1.83, 1.88, 1.97, 2.01 and 2.04 Å; H at 2.05 Å; nearest metal Ga at 2.98 Å", "from_the_defect_Å": 2.03, "in_the_perfect_film": "O at 1.85, 1.91, 1.97, 1.98, 2.02 and 2.10 Å; nearest metal Ga at 2.88 Å", "moved_from_there_Å": 0.08, "spin_in_s,_p_and_d": {"r²SCAN": "0.005 0.005 0.002", "LAK": "0.005 0.005 0.002", "HSE06": "0.005 0.005 0.002"}, "isotropic_coupling_MHz": {"r²SCAN": 95, "LAK": 85, "HSE06": 86}, "principal_values_MHz": {"r²SCAN": [90, 91, 103], "LAK": [80, 81, 94], "HSE06": [81, 82, 95]}}, {"nucleus": "¹¹⁵In of atom 7", "neighbours": "O at 2.07, 2.10, 2.11, 2.12 and 2.39 Å; nearest metal Ga at 3.08 Å", "from_the_defect_Å": 6.15, "in_the_perfect_film": "O at 2.06, 2.09, 2.10, 2.11 and 2.41 Å; nearest metal Ga at 3.08 Å", "moved_from_there_Å": 0.05, "spin_in_s,_p_and_d": {"r²SCAN": "0.006 0.000 0.001", "LAK": "0.005 -0.001 0.001", "HSE06": "0.006 0.001 0.001"}, "isotropic_coupling_MHz": {"r²SCAN": 201, "LAK": 143, "HSE06": 185}, "principal_values_MHz": {"r²SCAN": [199, 200, 206], "LAK": [140, 142, 147], "HSE06": [181, 183, 191]}}, {"nucleus": "¹¹⁵In of atom 10", "neighbours": "O at 2.09, 2.12, 2.16, 2.19 and 2.29 Å; nearest metal Ga at 3.05 Å", "from_the_defect_Å": 5.21, "in_the_perfect_film": "O at 2.08, 2.09, 2.15, 2.22 and 2.26 Å; nearest metal Ga at 3.08 Å", "moved_from_there_Å": 0.15, "spin_in_s,_p_and_d": {"r²SCAN": "0.003 -0.001 0.000", "LAK": "0.002 -0.001 0.000", "HSE06": "0.002 -0.001 0.000"}, "isotropic_coupling_MHz": {"r²SCAN": 82.1, "LAK": 54.8, "HSE06": 63.9}, "principal_values_MHz": {"r²SCAN": [81.3, 81.6, 83.5], "LAK": [54.0, 54.2, 56.2], "HSE06": [62.8, 63.4, 65.5]}}], "ESR_pattern's_standard_deviation_mT": {"whole": {"r²SCAN": 114.3, "LAK": 119.6, "HSE06": 116.4}, "without_the_nucleus_that_adds_most": {"r²SCAN": 24.2, "LAK": 17.2, "HSE06": 21.3}}, "run_times": ["r²SCAN single point with spin, and hyperfine couplings, in VASP (180 atoms): 2,881 s on 16 vCPUs (AMD EPYC).", "LAK single point with spin, and hyperfine couplings, in VASP (180 atoms): 2,865 s on 16 vCPUs (AMD EPYC).", "HSE06 single point with spin, and hyperfine couplings, in VASP (180 atoms): 5,940 s on 32 vCPUs (AMD EPYC)."]}